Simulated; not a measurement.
{"material": "amorphous Si₄₄C₂₆H₂₄O₆ at 2.116 g/cm³", "nominal_atomic_percent": {"C": 26.0, "H": 24.0, "O": 6.0, "Si": 44.0}, "how_its_cells_were_made": "Learned potentials (NEPs) cooled 6 melts of about 117 atoms (starting temperature 3000 to 3800 K) at 7.3 to 120 K/ps, at the stated density. Of several coolings of each, the amorphous one of lowest energy was annealed by the learned potential PET-MAD. The amorphous ones were 6 from the NEP fitted to PBEsol. VASP, in r²SCAN+rVV10 without spin, then relaxed each glass's atoms at 0 K. Springs hindered gas molecules from forming while it was hot, and O from bonding to C or H. The density is an input. So fast a quench leaves far more dangling bonds than a real film has, and the composition may really crystallise or unmix.", "cell": "Number 5 of 6. One cell's values scatter about the glass's.", "atoms_in_the_cell": {"C": 30, "H": 28, "O": 7, "Si": 51}, "structure": {"method": "A learned potential's quench, last relaxed in r²SCAN+rVV10 by our DFT code.", "cubic_cell_side_angstrom": 11.49, "positions_angstrom": {"C": [[10.69, 5.12, 2.69], [9.62, 4.19, 9.07], [5.92, 1.29, 6.04], [2.94, 8.89, 9.2], [10.49, 4.66, 6.04], [10.35, 5.94, 11.36], [3.55, 2.53, 7.98], [9.44, 6.93, 8.23], [0.59, 1.88, 7.04], [1.09, 3.35, 9.67], [9.14, 7.57, 2.02], [1.71, 0.38, 9.47], [3.69, 4.85, 10.23], [4.36, 1.39, 10.66], [4.35, 11.16, 7.99], [8.18, 4.8, 0.59], [8.94, 2.07, 6.63], [5.31, 7.65, 10.92], [6.87, 5.72, 9.49], [0.88, 7.64, 1.38], [10.16, 1.11, 9.32], [10.73, 2.88, 0.28], [0.18, 9.51, 10.49], [0.87, 6.46, 9.68], [7.12, 0.43, 8.78], [1.67, 1.56, 0.81], [3.77, 6.46, 1.74], [2.93, 10.16, 0.43], [6.41, 6.59, 2.44], [1.55, 4.77, 0.85]], "H": [[0.4, 6.98, 6.69], [6.9, 7.13, 7.07], [8.35, 0.36, 11.29], [11.34, 2.63, 4.6], [11.2, 7.7, 3.84], [9.1, 3.28, 4.1], [4.89, 4.85, 7.46], [2.64, 8.34, 3.41], [4.79, 4.62, 3.68], [7.87, 7.62, 4.59], [9.79, 7.28, 5.54], [6.79, 2.98, 7.94], [1.64, 3.94, 5.41], [3.62, 4.08, 5.6], [8.3, 10.64, 6.63], [0.56, 8.57, 7.96], [8.49, 5.49, 4.3], [4.4, 6.91, 4.44], [3.32, 7.28, 6.91], [3.24, 0.98, 5.78], [8.65, 1.65, 2.03], [0.49, 10.33, 1.69], [1.45, 3.37, 3.16], [5.73, 3.34, 9.47], [5.52, 4.42, 1.14], [7.01, 3.9, 2.93], [0.95, 0.05, 4.8], [5.11, 8.84, 1.85]], "O": [[7.76, 2.63, 10.34], [2.36, 5.03, 7.67], [5.36, 10.28, 10.42], [10.71, 11.21, 6.72], [1.81, 10.58, 6.97], [7.88, 4.84, 6.91], [1.77, 5.92, 3.48]], "Si": [[7.8, 10.39, 3.16], [7.68, 6.17, 7.88], [3.72, 10.97, 2.04], [6.83, 4.83, 1.79], [2.67, 0.5, 11.09], [4.27, 1.13, 6.85], [0.77, 0.13, 6.26], [4.82, 6.06, 3.3], [0.37, 3.32, 5.83], [5.99, 0.03, 2.26], [5.34, 9.7, 7.21], [2.27, 7.2, 2.53], [1.09, 8.35, 9.32], [1.09, 3.17, 0.06], [7.98, 4.27, 10.25], [5.0, 6.22, 9.66], [8.79, 8.6, 9.01], [9.56, 0.61, 2.66], [7.2, 7.45, 10.4], [10.82, 7.17, 2.51], [8.36, 1.1, 10.0], [5.25, 7.48, 1.25], [4.85, 1.61, 1.02], [3.63, 4.15, 7.07], [9.2, 3.9, 7.18], [1.94, 5.0, 9.27], [3.29, 5.16, 0.54], [1.05, 9.42, 0.64], [11.26, 1.1, 0.84], [10.35, 1.16, 7.48], [2.64, 10.6, 8.41], [6.63, 0.85, 4.47], [1.01, 4.7, 2.66], [10.7, 2.89, 9.87], [2.84, 1.64, 2.32], [0.62, 6.34, 0.06], [4.07, 7.85, 8.06], [8.81, 1.7, 4.73], [5.35, 0.15, 9.5], [7.54, 10.26, 7.85], [4.1, 9.23, 10.68], [7.17, 1.69, 7.32], [10.43, 5.89, 9.5], [7.76, 7.76, 3.12], [8.75, 6.67, 0.5], [4.33, 3.0, 9.66], [9.76, 4.75, 4.29], [10.49, 6.55, 6.62], [9.97, 4.44, 0.97], [1.76, 2.03, 8.51], [11.45, 11.36, 10.18]]}}, "density": {"method": "It's an input.", "g_per_cm3": 2.12}, "pressure": {"method": "The static pressure at that density, in r²SCAN+rVV10 by our DFT code.", "known_error": "It was within 1.5 GPa of VASP's in 19 films. It depends on the quench, and isn't a prediction of a deposited film's stress.", "gpa": -3.6}, "thermal_conductivity": {"method": "Calculated by the harmonic theory of Allen and Feldman, in r²SCAN+rVV10 without spin, by our plane-wave PAW DFT code. That relaxed the cell's atoms again at its volume, to 0.003 eV/Å, and found its force constants by perturbation theory, at 500 eV and the k-point (¼, ¼, ¼). They were interpolated to 4×4×4 wavevectors. The long-ranged forces of the Born charges are left out in this cell, where the filled and empty levels at that k-point, which may be a defect's, lie within 0.5 eV, and the levels there are smeared by 0.05 eV. A mode's diffusivity sums its couplings to the others by the heat flux, and we gave that sum's delta function a Gaussian's standard deviation of 1.7 meV, which is four spacings of the lower half of the modes. The modes have Bose–Einstein statistics, and the structure is frozen at every temperature. Anharmonicity, the long free paths of sound waves, any electrons' heat and a film's interfaces are left out.", "known_error": "It failed its check, and can read far too low. For 17 films of silicon nitride, silicon and carbon at room temperature, it gave a median 0.7 of the measured value, and 0.4 to 1.0 for eight in ten. It told them apart no better than one constant does. Hydrogenated silicon came out at a third of the measured value, and a bulk diamond-like carbon at under a tenth. Three carbon films read 0.8 to 1.5 at room temperature, and 0.4 to 0.9 at 100 K.", "cautions": ["Some of these results are doubtful; see the notes after them."], "at_300_k_w_per_m_k": 0.581, "along_x_y_and_z_at_300_k_w_per_m_k": [0.754, 0.61, 0.38], "by_temperature_w_per_m_k": {"100 K": 0.274, "150 K": 0.395, "200 K": 0.479, "250 K": 0.538, "300 K": 0.581, "400 K": 0.637, "500 K": 0.669, "600 K": 0.689}, "notes_on_the_results": {"cautions": ["In this cell, halving or doubling the Gaussian changes the value at 100 K by 11%."]}}, "run_times": ["r²SCAN+rVV10 relaxation, perturbation theory and Allen–Feldman sums in our DFT code (116 atoms): 619 s on 16 vCPUs (AMD EPYC)."]}